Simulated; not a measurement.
{"formula": "Ag2TaSbO6", "space_group": "Fm-3m", "property": "electric field gradients and quadrupole couplings", "method": {"name": "r²SCAN", "program": "dft", "known_error": "In our tests on 74 crystals, 83 quadrupole couplings of various elements lay typically 10% from the measured ones, and within 25% four times in five, though small ones can be far off."}, "notes": ["The gradients are for atoms at rest. Vzz is the tensor's principal value of largest size. A coupling is the size of eQVzz/h, for the isotope's tabulated quadrupole moment Q (Stone, IAEA, INDC(NDS)-0833, 2021).", "Spin–orbit coupling is left out, which can move the gradients at and beside Ta and Sb. In our tests it moved some heavy elements' by next to nothing, and Bi's in Bi₂Se₃ by over half.", "The remaining notes are on the crystal's structure and ground state.", "r²SCAN puts Cu's and Ag's filled d levels too high, so such a compound's gap is typically 0.8 to 1.5 eV too narrow, and can close."], "values": {"sites": {"Ag": {"Vzz_1e21_V_per_m2": 0.0}, "Ta": {"Vzz_1e21_V_per_m2": 0.0}, "Sb": {"Vzz_1e21_V_per_m2": 0.0}, "O": {"Vzz_1e21_V_per_m2": 8.05, "asymmetry": 0.0, "Vzz_axis": "along ⟨100⟩ (along its bonds to Sb and Ta)", "isotope": "17O", "quadrupole_coupling_size_MHz": 4.99, "highest_NQR_line_MHz": 1.5}}}, "structure": {"cell": {"a": 7.876}, "sites": [["Ag", "8c", 0.25, 0.25, 0.25], ["Ta", "4a", 0, 0, 0], ["Sb", "4b", 0.5, 0.5, 0.5], ["O", "24e", 0.2506, 0, 0]], "relaxed_in": "r²SCAN", "starting_structure": "a calculated one from the Alexandria database"}, "ground_state": {"method": "r²SCAN", "program": "dft", "energy_above_hull_meV_per_atom": 52, "magnetic_order": "none"}, "notes_on_the_results": {"notes": ["Among the atoms of O, Vzz lies along 3 different directions.", "By Löwdin's projections, O's p orbital along the axis of Vzz holds 1.55 electrons, and the two across it 1.77 each on average. These counts move charge from anions to cations, so they compare only between sites with like neighbours, and to about 0.03 electron. In our tests such counts followed large changes of a gradient, but not always those of about 10%."]}, "run_times": {"this_property": ["r²SCAN single point with electric field gradients (10 atoms, 7×7×7 k-mesh): 6 s on 4 vCPUs (AMD EPYC).", "r²SCAN single point (10 atoms, 7×7×7 k-mesh): 5 s on 4 vCPUs (AMD EPYC).", "Together these used 44 vCPU-seconds."]}}